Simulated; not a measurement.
{"formula": "Sc4AuAsTe2", "space_group": "P2/m", "property": "plasma frequency and Fermi velocity", "method": {"name": "r²SCAN", "program": "The DFT code and BoltzTraP2 26.3.1", "known_error": "In our tests on 28 metals, its plasma frequencies missed the measured ones by 13% in the median and were mostly too high, most of all in the magnets Fe and FeSn, at 1.7 and 2.6 times the measured."}, "notes": ["BoltzTraP2 interpolated the bands from 2242 irreducible k-points. The sums over the Fermi surface are at 300 K, without spin–orbit coupling. The plasma frequency is Drude's, unscreened. All electrons are taken to have one mean free path λ, which isn't calculated. Correlations that make electrons heavier are left out."], "values": {"plasma_frequency_eV": 2.63, "rms_fermi_velocity_1e5_m_per_s": 3.07, "resistivity_times_mean_free_path_1e-16_ohm_m2": 23.5, "lowest_plasma_frequency_eV": 2.36, "highest_plasma_frequency_eV": 2.83, "resistivity_times_mean_free_path_along_best_axis_1e-16_ohm_m2": 20.5, "resistivity_times_mean_free_path_along_worst_axis_1e-16_ohm_m2": 29.0}, "structure": {"cell": {"a": 6.991, "b": 3.971, "c": 7.121, "beta": 108.69}, "sites": [["Sc", "2m", 0.2177, 0, 0.7351], ["Sc", "2n", 0.2199, 0.5, 0.2454], ["Au", "1a", 0, 0, 0], ["As", "1f", 0, 0.5, 0.5], ["Te", "1e", 0.5, 0.5, 0], ["Te", "1g", 0.5, 0, 0.5]], "relaxed_in": "r²SCAN", "starting_structure": "a calculated one from the Alexandria database"}, "ground_state": {"method": "r²SCAN", "program": "dft", "energy_above_hull_meV_per_atom": 96, "magnetic_order": "none"}, "notes_on_the_results": {"notes": ["The plasma frequency is 2.83 eV at 7° from the normal to the bc plane, 2.67 along b and 2.36 at 7° from c, with a root mean square of 2.63. On their own k-mesh, these sums have 0.66 states per eV and atom at the Fermi level.", "The resistivity times λ is 20.5 × 10⁻¹⁶ Ω m² at 2° from the normal to the bc plane, 22.4 along b and 29.0 at 2° from c, with a harmonic mean of 23.5."]}, "run_times": {"this_property": ["r²SCAN single point with band energies, 7 runs (8 atoms, 240 k-points): from 10 s (bands at 113 k-points) to 40 s (bands at 793 k-points) on 16 vCPUs, summing to 2.4 min.", "BoltzTraP2, band interpolation and Boltzmann transport, 4 runs (8 atoms, 4 bands): from 3 s (113 irreducible k-points) to 31 s (2,242 irreducible k-points) on 4 vCPUs (AMD EPYC), summing to 43 s.", "Together these used 42 vCPU-minutes."]}}